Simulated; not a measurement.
{"formula": "Sc2Ru3Si5", "space_group": "Ibam", "property": "relaxed structure and formation energy", "method": {"name": "r²SCAN", "program": "dft", "known_error": "On alloys and other crystals with few anions or none in our tests, it missed measured formation enthalpies by 0.05 eV per atom and volumes by 1.5% on average. Its competing phases and elements may have used any of our builds. Put on one zero, their energies agreed within 0.13 meV per atom in nine of ten, but about one magnetic run in fifty ended in another state."}, "notes": ["A learned potential took the relaxation's first steps, and DFT finished it. No distortion of lower symmetry was looked for, except any that an order of spins or orbitals brings, so the crystal may be unstable against one.", "The hull is built from a list of measured and predicted phases of these elements, in the same method. Most of those were relaxed by a learned potential and then loosely by DFT, which in a few left the potential's cell as it was.", "In our tests the cohesive energies of 22 transition metals missed by 0.4 eV per atom on average, and a compound carries its elements' errors in proportion.", "The states at the Fermi level are averaged over about 0.1 eV.", "A label such as Ru1 counts that element's sites, in the structure's order.", "The formation energy is relative to hcp Sc (ferromagnetic in r²SCAN, unlike the real metal; the moments lower that metal by about 40 meV per Sc atom), hcp Ru and diamond Si.", "Our list of phases has no other structure of this formula, so none was compared."], "structure": {"cell": {"a": 9.366, "b": 12.045, "c": 5.424}, "sites": [["Sc", "8j", 0.2321, 0.3617, 0], ["Ru", "4a", 0, 0, 0.25], ["Ru", "8j", 0.0907, 0.6477, 0], ["Si", "4b", 0.5, 0, 0.25], ["Si", "8g", 0, 0.2053, 0.25], ["Si", "8j", 0.1733, 0.0935, 0]], "relaxed_in": "r²SCAN", "before_relaxation": {"source": "a guess, made by putting other elements into a known structure and scaling its cell", "space_group": "Ibam", "cell": {"a": 9.332, "b": 11.978, "c": 5.448}, "sites": [["Sc", "8j", 0.2326, 0.3599, 0], ["Ru", "4a", 0, 0, 0.25], ["Ru", "8j", 0.0923, 0.6489, 0], ["Si", "4b", 0.5, 0, 0.25], ["Si", "8g", 0, 0.2048, 0.25], ["Si", "8j", 0.1735, 0.0924, 0]]}}, "values": {"formation_energy_eV_per_atom": -0.811, "energy_above_hull_meV_per_atom": 32, "cohesive_energy_eV_per_atom": 5.84, "band_gap_eV": 0.0, "states_at_fermi_level_per_eV_per_atom": 0.14, "unenhanced_sommerfeld_coefficient_mJ_per_K2_per_mol_of_atoms": 0.33, "density_g_per_cm3": 5.79, "volume_Å3_per_atom": 15.3, "magnetic_order": "none", "dimensions_of_bonding": 3, "is_polar": false, "nearest_neighbours_Å": {"Ru–Si": 2.3, "Sc–Si": 2.9}, "neighbours": {"Sc": "10 Si at 2.90 to 3.28 Å and 6 Ru (3 at 3.02, 1 at 3.07 and 2 at 3.30 Å)", "Ru1": "6 Si (4 at 2.40 and 2 at 2.47 Å), 2 Ru at 2.71 Å and 4 Sc at 3.30 Å", "Ru2": "5 Si (1 at 2.30 and 4 at 2.39 Å) and 4 Sc (3 at 3.02 and 1 at 3.07 Å)", "Si1": "4 Ru at 2.39 Å, 2 Si at 2.71 Å and 4 Sc at 3.06 Å", "Si2": "3 Ru (2 at 2.39 and 1 at 2.47 Å), 4 Si (2 at 2.51 and 2 at 2.71 Å) and 4 Sc (2 at 2.96 and 2 at 3.18 Å)", "Si3": "3 Ru (1 at 2.30 and 2 at 2.40 Å), 2 Si at 2.51 Å and 4 Sc (2 at 2.90, 1 at 2.93 and 1 at 3.28 Å)"}, "shortest_distances_of_other_pairs_Å": {"Sc–Sc": 3.83}, "lowest_mixture_of_other_formulas": [{"formula": "Sc2Ru3Si4", "space_group": "C2/c", "share_of_atoms": 0.675, "formation_energy_eV_per_atom": -0.931}, {"formula": "RuSi2", "space_group": "Cmce", "share_of_atoms": 0.225, "formation_energy_eV_per_atom": -0.566, "structure_is_from": "the Materials Project"}, {"formula": "ScSi", "space_group": "Cmcm", "share_of_atoms": 0.1, "formation_energy_eV_per_atom": -0.87, "structure_is_from": "the Materials Project"}], "energy_above_that_mixture_meV_per_atom": 32}, "notes_on_the_results": {"notes": ["No lower state came from starting with parallel spins.", "It has no gap, as the valence and conduction bands overlap, by at least 0.49 eV."]}, "run_times": {"relaxation_and_ground_state": ["The learned potential PET-MAD, first guess at the structure, which DFT may not use (20 atoms): 13 s on 4 vCPUs (AMD EPYC).", "r²SCAN single point, 2 runs (20 atoms): 16 s (135 k-points, light settings) and 26 s (45 k-points, spin-polarised) on 4 vCPUs (AMD EPYC).", "r²SCAN single point, 3 runs (20 atoms): from 10 s to 12 s (both of those: 135 k-points, spin-polarised, light settings) on 16 vCPUs (AMD EPYC), summing to 33 s.", "r²SCAN relaxation (20 atoms, 135 k-points, 6 steps): 14 s on 16 vCPUs (AMD EPYC).", "r²SCAN single point with band energies, 4 runs (20 atoms, 192 k-points): from 12 s (bands at 17 k-points) to 39 s (bands at 436 k-points) on 16 vCPUs (AMD EPYC), summing to 84 s.", "Together these used 39 vCPU-minutes."]}}